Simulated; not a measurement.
{"formula": "ZrSnBi", "space_group": "P4/nmm", "property": "Mössbauer parameters", "of": {"nucleus": "119Sn"}, "method": {"name": "r²SCAN+rVV10", "program": "dft", "known_error": "In our tests its isomer shifts missed 27 measured ones by 0.12 mm/s on average, and its splittings were typically a quarter off, and too large for tin(II)."}, "notes": ["The parameters are for atoms at rest. Velocities are for the γ ray of 23.87 keV. The splitting has the sign of eQVzz, for the excited level's tabulated quadrupole moment Q of −132 mb (Stone, IAEA, INDC(NDS)-0833, 2021).", "The isomer shift is against CaSnO₃ or SnO₂, from the density at the nucleus by a straight line that is fitted to the measured shifts of 27 sites. How well it ranks similar crystals hasn't been tested.", "Spin–orbit coupling is left out, which can move the gradients at and beside Sn and Bi. In our tests it moved some heavy elements' by next to nothing, and Bi's in Bi₂Se₃ by over half."], "structure": {"origin_choice": 2, "cell": {"a": 4.082, "c": 8.912}, "sites": [["Zr", "2c", 0.25, 0.25, 0.2599], ["Sn", "2a", 0.75, 0.25, 0], ["Bi", "2c", 0.25, 0.25, 0.6191]], "relaxed_in": "r²SCAN+rVV10", "starting_structure": "a calculated one from the Alexandria database"}, "values": {"sites": {"Sn": {"isomer_shift_mm_per_s": 1.86, "quadrupole_splitting_mm_per_s": 1.69, "Vzz_1e21_V_per_m2": -20.3, "asymmetry": 0, "Vzz_axis": "along c"}}}, "ground_state": {"method": "r²SCAN+rVV10", "program": "dft", "energy_above_hull_meV_per_atom": 0, "magnetic_order": "none"}, "notes_on_the_results": {"notes": ["By Löwdin's projections, Sn's valence shell holds 1.33 s and 2.81 p electrons, of which the p orbital along the axis of Vzz holds 1.15 electrons, and the two across it 0.83 each on average. These counts move charge from anions to cations, so they compare only between sites with like neighbours, and to about 0.03 electron. In our tests such counts followed large changes of a gradient, but not always those of about 10%. In a few test crystals an s electron was worth about +3.6 mm/s of shift, and a p electron −0.4."]}, "run_times": {"this_property": ["r²SCAN+rVV10 single point with electric field gradients (6 atoms, 2,700 k-points): 13 s on 16 vCPUs (AMD EPYC).", "r²SCAN+rVV10 single point with electric field gradients (6 atoms, 1,210 k-points): 22 s on 4 vCPUs (AMD EPYC).", "r²SCAN+rVV10 single point (6 atoms, 576 k-points): 20 s on 4 vCPUs (AMD EPYC).", "Together these used 6.3 vCPU-minutes."]}}